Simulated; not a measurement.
{"formula": "NdSeF", "space_group": "P4/nmm", "property": "infrared spectrum", "method": {"name": "r²SCAN, from the harmonic vibrations at Γ and the Born charges", "program": "our DFT code", "known_error": "In our tests of r²SCAN on 200 measured infrared and Raman lines of 41 crystals, half of the frequencies were within 1.6% and nine in ten within 7%, soft ones worst, but no intensity was compared with a measurement; none of those tests used our PAW files with 4f in the core."}, "notes": ["By symmetry, the optical modes are 2A1g + B1g + 3Eg, seen in Raman spectra alone; and 2A2u + 2Eu, seen in infrared spectra alone.", "Only a few kinds of bond are examined in naming a mode's motion, so it may also stretch others.", "The lines are at their harmonic, transverse frequencies. Stability away from Γ wasn't calculated. Intensities are areas, averaged over directions and for a mole of the formula as it's written. A relative one has the largest as 100, and is null where symmetry forbids the line. Brackets give the direction of the field that is absorbed. Only the main shares of the kinetic energy are given.", "The remaining notes are on the crystal's structure and ground state.", "Nd is calculated as trivalent, with its 4f electrons held in the core, so their moment and levels are left out. Its PAW file is pslibrary's, regenerated with an added f projector that was set by agreement with VASP.", "The gap in r²SCAN is typically 20 to 30% too narrow, by our tests."], "caution": "Some of these results are doubtful; see the notes after them.", "values": {"infrared_active_lines": 4, "strongest_line_cm-1": 199, "its_intensity_km_per_mol": 332, "total_intensity_km_per_mol": 1068, "highest_polar_longitudinal_frequency_cm-1": 393, "lines": [{"frequency_cm-1": 85, "symmetry": "Eg", "relative_intensity": null, "raman_active": true, "kinetic_energy": "Nd 79%, Se 21%"}, {"frequency_cm-1": 144, "symmetry": "A2u (∥ c)", "relative_intensity": 53, "raman_active": false, "kinetic_energy": "Se 58%, Nd 39%"}, {"frequency_cm-1": 148, "symmetry": "Eu (⊥ c)", "relative_intensity": 89, "raman_active": false, "kinetic_energy": "Se 67%, Nd 30%"}, {"frequency_cm-1": 149, "symmetry": "A1g", "relative_intensity": null, "raman_active": true, "kinetic_energy": "Nd 73%, Se 27%"}, {"frequency_cm-1": 166, "symmetry": "Eg", "relative_intensity": null, "raman_active": true, "kinetic_energy": "Se 79%, Nd 21%"}, {"frequency_cm-1": 167, "symmetry": "A1g", "relative_intensity": null, "raman_active": true, "kinetic_energy": "Se 73%, Nd 27%"}, {"frequency_cm-1": 199, "symmetry": "Eu (⊥ c)", "relative_intensity": 100, "raman_active": false, "kinetic_energy": "F 90%", "motion": "stretches Nd–F"}, {"frequency_cm-1": 261, "symmetry": "B1g", "relative_intensity": null, "raman_active": true, "kinetic_energy": "F 100%", "motion": "stretches Nd–F"}, {"frequency_cm-1": 276, "symmetry": "Eg", "relative_intensity": null, "raman_active": true, "kinetic_energy": "F 100%", "motion": "stretches Nd–F"}, {"frequency_cm-1": 308, "symmetry": "A2u (∥ c)", "relative_intensity": 80, "raman_active": false, "kinetic_energy": "F 89%", "motion": "stretches Nd–F"}]}, "structure": {"origin_choice": 2, "cell": {"a": 4.042, "c": 7.156}, "sites": [["Nd", "2c", 0.25, 0.25, 0.2168], ["Se", "2c", 0.25, 0.25, 0.6474], ["F", "2a", 0.75, 0.25, 0]], "relaxed_in": "r²SCAN", "starting_structure": "a calculated one from the Materials Project"}, "ground_state": {"method": "r²SCAN", "program": "our DFT code", "energy_above_hull_meV_per_atom": 0, "magnetic_order_without_4f_moments": "none"}, "notes_on_the_results": {"notes": ["The second strongest line, at 148 cm⁻¹, is 89% as strong as the strongest, so a small error could make them change places.", "The Born charges, as means over directions and each element's atoms, are 4.08 for Nd, −2.30 for Se and −1.78 for F. A line's dipole needn't follow from the mean Born charges, since their principal values run from −2.72 to −1.46 for Se and from −2.46 to −1.44 for F.", "The remaining notes are on the crystal's structure and ground state.", "Only estimates put some other structures of this formula higher, so one may still be lower. They rest partly on a stored DFT result in VASP's r²SCAN+rVV10, shifted by a fit to the scale of our DFT code's r²SCAN, and partly on a structure that a learned potential relaxed, and DFT didn't."]}, "run_times": {"this_property": ["Our DFT code, r²SCAN DFPT Γ-point phonons, permittivity and Born charges with their ground state (6 atoms, 192 k-points, 384-point k-mesh for the field's response in a reduced basis, 864-point k-mesh for the sum of the electric susceptibility): 77 s on 16 vCPUs (AMD EPYC)."]}}